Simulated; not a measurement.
{"formula": "Mg3PN", "space_group": "P2_1/m", "property": "spin–orbit splittings at the band edges", "method": {"name": "r²SCAN with spin–orbit coupling", "program": "dft", "known_error": "In our tests on 11 semiconductors with no atom heavier than tellurium, r²SCAN's split-off energies were typically 5% under the measured ones (in Carrier and Wei, arXiv:cond-mat/0403409), while its gaps are usually too narrow, and its spin splittings have had only one test against measurement (Sakano et al., arXiv:1205.3005)."}, "notes": ["The bands, and so the gap, were made self-consistent with spin–orbit coupling, with no atom moved.", "The crystal has an inversion, which with time reversal keeps every level twofold, so no band's spins are split.", "The remaining notes are on the crystal's structure and ground state.", "The gap in r²SCAN is typically 20 to 30% too narrow, by our tests."], "caution": "The crystal's structure or ground state is in some doubt; see the notes after the results.", "values": {"r²SCAN_gap_without_the_coupling_eV": 2.03, "r²SCAN_gap_with_the_coupling_eV": 2.02, "valence_top_at": "Γ", "conduction_bottom_at": "Γ", "valence_spin_splitting_meV": 0, "valence_spin_splitting_coefficient_α_eV_Å": 0, "conduction_spin_splitting_meV": 0, "conduction_spin_splitting_coefficient_α_eV_Å": 0}, "structure": {"cell": {"a": 6.432, "b": 4.092, "c": 7.117, "beta": 108.15}, "sites": [["Mg", "2e", 0.044, 0.25, 0.13], ["Mg", "2e", 0.3122, 0.25, 0.8415], ["Mg", "2e", 0.6883, 0.25, 0.6272], ["P", "2e", 0.4977, 0.25, 0.2524], ["N", "2e", 0.9938, 0.25, 0.8224]], "relaxed_in": "r²SCAN", "starting_structure": "a calculated one from the Alexandria database"}, "ground_state": {"method": "r²SCAN", "program": "dft", "energy_above_hull_meV_per_atom": 77, "magnetic_order": "none"}, "notes_on_the_results": {"notes": ["Without the coupling, neither edge is a threefold level that lies clear of the other bands, so no split-off energy is given.", "The remaining notes are on the crystal's structure and ground state.", "The crystal lies 77 meV per atom above another structure of this formula, one built by analogy with a form of Ca₃AsN, in space group Pnma."]}, "run_times": {"this_property": ["r²SCAN+SOC single point with band energies (10 atoms, 54 k-points, with a search for the band edges over many further k-points): 12 s on 16 vCPUs (Intel Xeon)."]}}